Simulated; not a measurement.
{"formula": "La2TaO4Cl3", "space_group": "Pmmn", "property": "spin–orbit splittings at the band edges", "method": {"name": "r²SCAN with spin–orbit coupling", "program": "dft", "known_error": "In our tests on 11 semiconductors with no atom heavier than tellurium, r²SCAN's split-off energies were typically 5% under the measured ones (in Carrier and Wei, arXiv:cond-mat/0403409), while its gaps are usually too narrow, and its spin splittings have had only one test against measurement (Sakano et al., arXiv:1205.3005)."}, "notes": ["The bands, and so the gap, were made self-consistent with spin–orbit coupling, with no atom moved.", "The crystal has an inversion, which with time reversal keeps every level twofold, so no band's spins are split.", "The remaining notes are on the crystal's structure and ground state.", "In a wide-gap oxide of Ti, V, Nb, Ta, Mo or W, the gap in r²SCAN is typically 0 to 15% below the measured edge of absorption, by our tests."], "structure": {"origin_choice": 2, "cell": {"a": 3.964, "b": 15.638, "c": 18.081}, "sites": [["La", "2a", 0.25, 0.25, 0.1324], ["La", "2a", 0.25, 0.25, 0.6556], ["La", "4e", 0.25, 0.0754, 0.386], ["La", "4e", 0.25, 0.5993, 0.1011], ["Ta", "2b", 0.25, 0.75, 0.5158], ["Ta", "4e", 0.25, 0.5581, 0.7968], ["O", "2a", 0.25, 0.25, 0.4911], ["O", "2b", 0.25, 0.75, 0.4097], ["O", "4e", 0.25, 0.0445, 0.8572], ["O", "4e", 0.25, 0.0507, 0.1981], ["O", "4e", 0.25, 0.5586, 0.6942], ["O", "4e", 0.25, 0.6477, 0.5687], ["O", "4e", 0.25, 0.6653, 0.8405], ["Cl", "2a", 0.25, 0.25, 0.3004], ["Cl", "2a", 0.25, 0.25, 0.8517], ["Cl", "2b", 0.25, 0.75, 0.9996], ["Cl", "4e", 0.25, 0.0636, 0.5618], ["Cl", "4e", 0.25, 0.0826, 0.0267], ["Cl", "4e", 0.25, 0.6324, 0.2734]], "relaxed_in": "r²SCAN", "starting_structure": "a calculated one from the Materials Project"}, "values": {"r²SCAN_gap_without_the_coupling_eV": 4.35, "r²SCAN_gap_with_the_coupling_eV": 4.28, "valence_top_at": "Γ", "conduction_bottom_at": "Γ", "valence_spin_splitting_meV": 0, "valence_spin_splitting_coefficient_α_eV_Å": 0, "conduction_spin_splitting_meV": 0, "conduction_spin_splitting_coefficient_α_eV_Å": 0}, "ground_state": {"method": "r²SCAN", "program": "dft", "energy_above_hull_meV_per_atom": 7, "magnetic_order": "none"}, "notes_on_the_results": {"notes": ["Without the coupling, neither edge is a threefold level that lies clear of the other bands, so no split-off energy is given."]}, "run_times": {"this_property": ["r²SCAN+SOC single point with band energies (60 atoms, 8 k-points, with a search for the band edges over many further k-points): 62 s on 16 vCPUs (AMD EPYC)."]}}